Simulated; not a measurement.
{"material": "amorphous In₆₅Mg₁₄Ge₁₃Zn₈ oxide", "family": "amorphous oxide semiconductors", "design": {"base": "In", "second": "Ge", "second_percent": 13, "third": "Mg", "third_percent": 14, "fourth": "Zn", "fourth_percent": 8}, "nominal_atomic_percent": {"Ge": 5.3, "In": 26.48, "Mg": 5.7, "O": 59.27, "Zn": 3.26}, "method": "One cell of this glass, which learned potentials quenched from the melt and DFT then relaxed. One cell's values scatter about the glass's. Springs kept the hot anions from pairing. So fast a quench leaves more disorder than a real glass has, and the composition may really crystallise or unmix. VASP then calculated the cells in r²SCAN+rVV10 at one k-point, without spin. A cell counts as relaxed if no force is over 0.15 eV/Å. A learned potential proposes how the ions follow a strain or a field, and directions in which it slides are pinned. That can leave one cell's modulus a fifth too high. The moduli are Voigt's averages, an upper bound. Neighbours are counted within 1.32 times the cation's usual distance to its three nearest anions, and their means are over the cations. The mean bond length averages each kind of bond's median. The formation energy is from the elements' crystals and molecules, whose runs had their own cutoff and k-meshes, with no correction. The electrons' responses are plain r²SCAN's. ε∞ is from our DFT code, by perturbation theory on a 3×3×3 mesh, with the cells as VASP had relaxed them. The ions' part of κ is VASP's, with Born charges from a finite field at one k-point. The spectrum is VASP's, of independent electrons on a 3×3×3 mesh, with the empty bands raised by HSE06's shift. Tauc's line is fitted where α is 30,000 to 200,000 per cm, and no gap is given where it ends well below the cells' lowest transitions. The index is at 633 nm, from our DFT code's ε∞, with that spectrum's dispersion.", "check_against_measurements": {"summary": "Against measurements on dense films and bulk glasses of oxides and oxynitrides, this method's mean error, and its root-mean-square error in a change, were: density 1% low and 5% (45 cases); Young's modulus 18% low and 21% (29 cases); index 1% high and 3% (34 cases); dielectric constant κ 3% low and 37% (76 cases); Tauc gap 13% low and 23% (31 cases, and 1 with no value). Over amorphous materials of all sorts, they were 1% high and 2% for 50 bond lengths, and 1% high and 13% for 53 coordination numbers. No formation energy or thermal conductivity was compared. Those cases had ε∞ from VASP's finite field at one k-point, so the index and κ with our DFT code's ε∞ haven't been compared with measurements.", "properties": {"density": {"bar": "met", "least_change_taken_as_resolved": "12%"}, "Young's modulus": {"bar": "missed, with an error in a change of 21% (23% among films), against a bar of 11% and 64% for predicting no change", "least_change_taken_as_resolved": "26%"}, "refractive index": {"bar": "missed, with an error in a change of 4.1% among films, against a bar of 3.5% and 19% for predicting no change", "least_change_taken_as_resolved": "7%"}, "dielectric constant κ": {"bar": "missed, with an error in a change of 37% (45% among films), against a bar of 15% and 90% for predicting no change", "least_change_taken_as_resolved": "57%"}, "mean bond length": {"bar": "missed, with an error in a change of 2.7% among films, against a bar of 2% and 22% for predicting no change", "least_change_taken_as_resolved": "4%"}, "mean coordination number": {"bar": "missed, with an error in a change of 13% (15% among films), against a bar of 10% and 69% for predicting no change", "least_change_taken_as_resolved": "17%"}}}, "atoms_in_the_cell": {"Ge": 5, "In": 26, "Mg": 5, "O": 58, "Zn": 4}, "density_g_per_cm3": 6.161, "youngs_modulus_gpa": 105.438, "mean_coordination": 5.275, "mean_bond_length_angstrom": 2.096, "formation_energy_ev_per_atom": -1.877, "static_dielectric_constant": 14.599, "refractive_index": 2.095, "bulk_modulus_gpa": 97.26, "shear_modulus_gpa": 39.959, "electronic_dielectric_constant": 4.157, "hse06_gap_between_levels_at_gamma_ev": 2.362, "failures": [], "structure_from_the_learned_potential": {"cubic_cell_side_angstrom": 10.807, "positions_angstrom": {"Ge": [[5.597, 0.916, 4.374], [8.643, 9.163, 5.317], [10.02, 2.542, 4.083], [5.175, 6.121, 4.645], [1.495, 2.853, 1.779]], "In": [[2.837, 10.236, 8.031], [0.915, 10.55, 0.303], [5.911, 4.563, 9.466], [9.13, 7.718, 1.791], [7.76, 6.522, 6.723], [5.595, 10.59, 10.457], [0.995, 10.533, 3.87], [2.858, 5.011, 7.203], [1.812, 5.321, 10.096], [8.551, 0.128, 2.15], [2.683, 2.379, 4.6], [7.869, 1.959, 6.867], [6.119, 2.362, 1.903], [10.49, 0.106, 7.125], [10.649, 4.074, 6.581], [4.663, 2.301, 7.564], [6.724, 7.443, 10.363], [8.835, 9.907, 9.98], [3.6, 9.085, 5.054], [6.305, 9.955, 7.387], [9.429, 5.716, 9.531], [3.659, 7.844, 10.644], [0.402, 2.335, 9.271], [6.103, 8.79, 2.581], [8.867, 3.441, 0.856], [0.598, 7.656, 5.738]], "Mg": [[3.769, 2.646, 10.66], [7.899, 4.323, 4.218], [6.221, 5.306, 1.561], [3.57, 10.788, 2.068], [4.673, 7.344, 7.82]], "O": [[10.731, 6.83, 2.691], [7.111, 8.49, 6.166], [6.785, 5.582, 5.129], [2.006, 4.077, 3.215], [7.156, 7.078, 1.869], [4.773, 10.299, 3.701], [2.169, 1.493, 2.741], [4.398, 9.173, 6.945], [4.881, 5.242, 3.162], [10.485, 9.696, 5.323], [4.757, 2.317, 3.789], [2.176, 9.314, 9.905], [4.627, 1.149, 0.893], [9.926, 9.577, 1.173], [5.318, 8.706, 9.354], [1.899, 8.284, 4.21], [3.134, 6.493, 8.812], [1.385, 0.889, 8.007], [2.51, 3.986, 0.748], [6.411, 6.397, 8.337], [7.198, 9.718, 0.838], [5.344, 3.719, 0.574], [8.38, 2.534, 4.912], [9.814, 2.22, 7.553], [1.69, 1.777, 0.213], [3.487, 3.286, 6.215], [4.364, 0.668, 8.805], [7.742, 4.965, 10.539], [3.989, 3.765, 8.956], [9.995, 9.293, 8.351], [5.049, 7.79, 4.118], [10.053, 0.848, 3.432], [0.375, 6.722, 9.821], [2.462, 6.668, 1.097], [4.244, 6.242, 6.138], [0.569, 2.409, 5.231], [9.169, 5.245, 7.528], [7.504, 4.006, 2.397], [1.229, 4.113, 8.276], [1.803, 9.801, 2.041], [7.879, 1.65, 0.861], [4.526, 9.208, 1.196], [1.19, 5.613, 5.815], [5.148, 6.28, 0.106], [8.392, 10.7, 6.351], [8.167, 9.186, 3.567], [5.837, 0.942, 6.13], [10.164, 0.727, 10.165], [10.551, 3.076, 2.265], [7.194, 0.029, 8.993], [1.708, 8.645, 7.156], [10.433, 3.994, 10.416], [8.728, 7.669, 10.343], [9.331, 7.482, 5.608], [6.545, 3.136, 7.889], [9.858, 4.407, 4.468], [2.557, 0.208, 5.197], [6.939, 0.908, 3.284]], "Zn": [[1.538, 7.852, 2.301], [0.762, 8.244, 8.812], [3.293, 5.228, 2.128], [0.574, 5.321, 3.726]]}}, "structure_relaxed_by_dft": {"cubic_cell_side_angstrom": 10.789, "positions_angstrom": {"Ge": [[5.595, 0.907, 4.38], [8.625, 9.144, 5.294], [9.986, 2.528, 4.08], [5.159, 6.098, 4.64], [1.489, 2.84, 1.776]], "In": [[2.845, 10.227, 8.027], [0.914, 10.524, 0.306], [5.888, 4.582, 9.457], [9.122, 7.698, 1.781], [7.746, 6.514, 6.715], [5.605, 10.613, 10.433], [0.997, 10.524, 3.842], [2.84, 5.013, 7.194], [1.81, 5.309, 10.088], [8.531, 0.123, 2.127], [2.678, 2.371, 4.595], [7.846, 1.933, 6.911], [6.089, 2.374, 1.918], [10.499, 0.13, 7.059], [10.622, 4.061, 6.568], [4.645, 2.316, 7.553], [6.719, 7.476, 10.358], [8.832, 9.903, 9.938], [3.582, 9.058, 5.056], [6.308, 9.926, 7.375], [9.408, 5.705, 9.52], [3.652, 7.835, 10.627], [0.402, 2.328, 9.259], [6.091, 8.766, 2.587], [8.845, 3.415, 0.845], [0.598, 7.641, 5.721]], "Mg": [[3.756, 2.621, 10.62], [7.875, 4.298, 4.228], [6.23, 5.302, 1.551], [3.569, 10.755, 2.066], [4.664, 7.347, 7.806]], "O": [[10.714, 6.802, 2.682], [7.08, 8.469, 6.134], [6.766, 5.559, 5.134], [2.003, 4.055, 3.215], [7.152, 7.065, 1.865], [4.764, 10.274, 3.705], [2.165, 1.472, 2.739], [4.394, 9.176, 6.938], [4.884, 5.207, 3.156], [10.473, 9.679, 5.285], [4.752, 2.316, 3.797], [2.183, 9.3, 9.889], [4.616, 1.149, 0.908], [9.924, 9.554, 1.186], [5.324, 8.732, 9.32], [1.901, 8.242, 4.196], [3.132, 6.502, 8.808], [1.395, 0.895, 7.996], [2.51, 3.965, 0.741], [6.398, 6.406, 8.327], [7.194, 9.68, 0.788], [5.318, 3.723, 0.573], [8.354, 2.516, 4.944], [9.802, 2.217, 7.549], [1.687, 1.762, 0.214], [3.478, 3.297, 6.199], [4.326, 0.721, 8.84], [7.73, 4.953, 10.535], [3.962, 3.785, 8.934], [10.006, 9.313, 8.317], [5.02, 7.763, 4.1], [10.019, 0.838, 3.419], [0.378, 6.708, 9.792], [2.464, 6.637, 1.089], [4.226, 6.24, 6.135], [0.561, 2.373, 5.23], [9.154, 5.234, 7.519], [7.501, 3.989, 2.399], [1.218, 4.109, 8.266], [1.813, 9.768, 2.032], [7.823, 1.638, 0.842], [4.53, 9.191, 1.194], [1.184, 5.599, 5.805], [5.149, 6.291, 0.106], [8.377, 10.673, 6.33], [8.144, 9.162, 3.543], [5.812, 0.94, 6.143], [10.13, 0.748, 10.189], [10.523, 3.058, 2.256], [7.199, 0.09, 8.946], [1.731, 8.63, 7.126], [10.422, 3.993, 10.409], [8.731, 7.665, 10.3], [9.313, 7.462, 5.593], [6.527, 3.144, 7.902], [9.835, 4.39, 4.467], [2.55, 0.204, 5.194], [6.932, 0.897, 3.278]], "Zn": [[1.552, 7.82, 2.295], [0.77, 8.225, 8.782], [3.305, 5.194, 2.113], [0.576, 5.306, 3.727]]}}, "run_times": ["r²SCAN response to a field in our DFT code, 4 runs (98 to 99 atoms): 25 to 34 s each on one H100."]}